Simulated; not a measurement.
{"formula": "Mg3NiRh2Zn3", "space_group": "P-62m", "property": "orbital make-up of the electronic states", "method": {"name": "r²SCAN, with Löwdin's projections of the states", "program": "our DFT code", "known_error": "In our tests on 61 crystals, our DFT code and VASP agreed within 0.05 eV on a centre and 1 point on a share nine times in ten, but another choice of orbitals often changes a share by 10 to 60% of itself, and typically moves a centre by 0.1 eV, or by 0.3 for an early metal's d and 0.7 for a metal's p."}, "notes": ["Our DFT code projects the states on free atoms' orbitals, made orthogonal by Löwdin's method, and our own script averages over energy, so counts and shares are approximate.", "A shell's centre is the mean energy of the middle 80% of its filled states, over all its element's atoms, and its marks are the means around their 10% and 90% points. Its count includes its share of the bonds, so a formally empty shell has one too.", "In our tests against measurement (in arXiv:1505.05245 and arXiv:2007.11150), r²SCAN put the d states of Zn and Cd 1.6 to 3.2 eV too high.", "Energies are from the Fermi level, and states are counted down to −12 eV, or −17 for Zn 3d. A shell may have gaps between its marks, so its centre is a mean and needn't be a level. Weight in a distant band can pull a mark far out, and the centre too.", "Densities of states are of both spins, and are converged to about 5%, except beside narrow peaks and in dips. Those at the Fermi level are averaged over about 0.1 eV, so beside a steep edge they take in its tail."], "caution": "Some of these results are doubtful; see the notes after them.", "structure": {"cell": {"a": 7.2, "c": 2.968}, "sites": [["Mg", "3f", 0.3828, 0, 0], ["Ni", "1a", 0, 0, 0], ["Rh", "2d", "1/3", "2/3", 0.5], ["Zn", "3g", 0.7194, 0, 0.5]], "relaxed_in": "r²SCAN", "starting_structure": "a calculated one from the Alexandria database"}, "values": {"filled_shells": {"Ni 3d": {"electrons_per_atom": 9.1, "centre_eV": -1.69, "lower_mark_eV": -2.9, "upper_mark_eV": -1.0}, "Rh 4d": {"electrons_per_atom": 8.9, "centre_eV": -2.06, "lower_mark_eV": -3.6, "upper_mark_eV": -0.9}, "Zn 3d": {"electrons_per_atom": 10.0, "centre_eV": -7.33, "lower_mark_eV": -7.5, "upper_mark_eV": -7.1}}, "states_at_the_fermi_level_per_eV_per_atom": 0.35, "mean_states_per_eV_per_atom_in_ranges_from_the_fermi_level": {"−1.5 to 0 eV": 0.81, "−0.3 to 0 eV": 0.38, "0 to 0.3 eV": 0.39, "0 to 1.5 eV": 0.36}, "shares_at_the_fermi_level_percent": {"Rh 4d": 22, "Ni 3d": 17, "Zn 3d": 1, "the rest": 60}, "states_at_the_fermi_level_per_eV_per_atom_of_its_element": {"Ni 3d": 0.54, "Rh 4d": 0.34, "Zn 3d": 0.008}}, "ground_state": {"method": "r²SCAN", "program": "our DFT code", "energy_above_hull_meV_per_atom": 92, "magnetic_order": "none"}, "notes_on_the_results": {"notes": ["Within 1.5 eV of the Fermi level the density of states, per eV and atom and averaged over about 0.1 eV, is highest (2.17) at the lower end of that range. Within 1.5 eV of the Fermi level it is lowest (0.29) at +0.85 eV.", "The rest of the states lies in shells that aren't named, such as most elements' outer s, or in no orbital, as between the atoms. At the Fermi level it is so large that the named shells are a poor description. Most metals' empty p shells aren't projected on, so their neighbours' counts and shares take in part of that weight."]}, "run_times": {"this_property": ["Our DFT code, r²SCAN single point with density of states (9 atoms, 432 k-points, 2,662-point k-mesh for the density of states): 30 s on 16 vCPUs (Intel Xeon)."]}}